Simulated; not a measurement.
{"formula": "Li2CaHfF8", "space_group": "I-4", "property": "Seebeck coefficient against doping and temperature", "of": {"carriers": "electrons"}, "method": {"name": "Boltzmann equation at a constant relaxation time, on HSE06's bands with spin–orbit coupling, as our own script fitted them to its levels and r²SCAN's", "program": "The DFT code and BoltzTraP2 26.3.1", "known_error": "In our only tests with gaps over 1 eV in r²SCAN, on three oxides and TiCoSb, whose gaps reach 2.2 eV, it fell short of all 14 measured coefficients, typically by a third."}, "notes": ["BoltzTraP2 interpolated the bands from 52 k-points that symmetry leaves distinct, and misses further points near the edges by about 1 meV.", "Each mass is that of one parabolic band with as many electrons and the same conductivity or Seebeck coefficient.", "The values without an axis are for grains of all orientations side by side.", "While one sign of carrier conducts, the coefficient depends on how the relaxation time changes with energy, and not on its length. The second set of values has scattering in proportion to the density of states, which in doped crystals missed measurements by more, nearly always falling short, and sometimes had the wrong sign.", "Doping only moves the Fermi level in the static crystal's bands, which is crude at 10²¹ per cm³. Phonon drag and polarons are left out, and whether the crystal can be so doped or so heated isn't calculated.", "The remaining notes are on the crystal's structure and ground state.", "The gap of a halide in r²SCAN is typically 25 to 35% too narrow, by our tests."], "caution": "Some of these results are doubtful; see the notes after them.", "values": {"net_doping_per_cm3": [1e+18, 1e+19, 1e+20, 1e+21], "seebeck_coefficient_microvolt_per_K": {"300 K": [-806, -607, -409, -207], "600 K": [-820, -622, -423, -219], "900 K": [-823, -625, -426, -222]}, "seebeck_coefficient_with_scattering_by_density_of_states_microvolt_per_K": {"300 K": [-781, -583, -384, -185], "600 K": [-813, -614, -415, -213], "900 K": [-823, -626, -428, -226]}, "seebeck_coefficient_by_axis_microvolt_per_K": {"a": {"300 K": [-805, -607, -408, -206], "600 K": [-819, -621, -422, -219], "900 K": [-823, -624, -425, -222]}, "c": {"300 K": [-826, -627, -429, -232], "600 K": [-837, -638, -440, -237], "900 K": [-836, -637, -438, -235]}}, "conductivity_over_relaxation_time_1e18_per_ohm_m_s": {"300 K": [0.0007, 0.0069, 0.069, 0.64], "600 K": [0.00037, 0.0037, 0.036, 0.34], "900 K": [0.00025, 0.0025, 0.025, 0.23]}, "conductivity_over_relaxation_time_by_axis_1e18_per_ohm_m_s": {"a": {"300 K": [0.001, 0.01, 0.1, 0.92], "600 K": [0.00053, 0.0053, 0.052, 0.49], "900 K": [0.00035, 0.0035, 0.035, 0.33]}, "c": {"300 K": [7.6e-05, 0.00076, 0.0076, 0.071], "600 K": [4.7e-05, 0.00047, 0.0047, 0.045], "900 K": [3.4e-05, 0.00034, 0.0034, 0.032]}}, "fermi_level_above_the_conduction_band_bottom_eV": {"300 K": [-0.2, -0.14, -0.08, -0.02], "600 K": [-0.45, -0.33, -0.21, -0.08], "900 K": [-0.69, -0.51, -0.33, -0.15]}, "conductivity_mass_in_electron_masses": {"300 K": [41, 41, 41, 44], "600 K": [77, 77, 77, 83], "900 K": [110, 110, 120, 120]}, "seebeck_mass_in_electron_masses": {"300 K": [11, 11, 11, 10], "600 K": [6.3, 6.3, 6.2, 5.7], "900 K": [4.3, 4.3, 4.3, 3.9]}, "highest_power_factor_over_relaxation_time_1e10_W_per_m_K2_s": {"300 K": 2.7, "600 K": 1.6, "900 K": 1.1}, "doping_at_that_power_factor_per_cm3": {"300 K": 1e+21, "600 K": 1e+21, "900 K": 1e+21}, "seebeck_coefficient_at_that_power_factor_microvolt_per_K": {"300 K": -207, "600 K": -219, "900 K": -222}, "gap_of_these_bands_eV": 9.46}, "structure": {"cell": {"a": 5.089, "c": 10.495}, "sites": [["Li", "2a", 0, 0, 0], ["Li", "2c", 0, 0.5, 0.25], ["Ca", "2b", 0, 0, 0.5], ["Hf", "2d", 0, 0.5, 0.75], ["F", "8g", 0.1468, 0.2874, 0.9112], ["F", "8g", 0.1843, 0.7856, 0.3203]], "relaxed_in": "r²SCAN", "starting_structure": "a measured one from the Crystallography Open Database"}, "ground_state": {"method": "r²SCAN", "program": "dft", "energy_above_hull_meV_per_atom": 0, "magnetic_order": "none"}, "notes_on_the_results": {"notes": ["The electrons are so heavy that they may hop rather than move in bands, which the calculation assumes.", "The bands are r²SCAN's, corrected by a fit to HSE06's own levels at 42 k-points. Near the edges the fit misses a point that is left out of it by about 2 meV, on average.", "The bands have a gap of 9.46 eV, against a gap of 7.79 eV in r²SCAN with spin–orbit coupling.", "Within 0.3 eV of their bottom, the conduction bands have minima at the zone-boundary point k = (0.5, 0.5, 0.5) (one valley, in one spin–orbit branch) and at the zone-boundary point k = (0.5, 0.5, 0) (one valley, in one spin–orbit branch, 0.01 eV higher). Here k is in the reciprocal axes of the conventional cell. Valleys with a barrier of under 15 meV between them count as one. Where the coupling parts the spins, a valley that is named for a point may lie beside it.", "The highest power factor is sought among the dopings of 10¹⁷ to 10²¹ per cm³ that give the coefficient the carriers' own sign, and leave the Fermi level within 0.5 eV of the gap. At 300, 600 and 900 K it is still rising at one of those limits."]}, "run_times": {"this_property": ["r²SCAN+SOC single point with band energies, 3 runs (12 atoms, 75 k-points): from 8 s (bands at 8 k-points) to 15 s (bands at 49 k-points) on 16 vCPUs (AMD EPYC), summing to 36 s.", "r²SCAN+SOC single point with band energies (12 atoms, 75 k-points, bands at 3 k-points): 15 s on 4 vCPUs (AMD EPYC).", "Gaussian-process model of a hybrid's correction to the bands, 3 runs: 1 to 2 s each on 4 vCPUs, summing to 4 s.", "HSE06+SOC single point with band energies, 2 runs (12 atoms, 32 k-points, light settings): 69 s (bands at 15 k-points) and 76 s (bands at 19 k-points) on 16 vCPUs (AMD EPYC).", "BoltzTraP2, band interpolation and Boltzmann transport (12 atoms, 26 bands, 52 irreducible k-points): 10 s on 4 vCPUs (AMD EPYC).", "BoltzTraP2, band interpolation and search for valleys (12 atoms, 26 bands, 52 irreducible k-points): 3 s on 4 vCPUs (AMD EPYC).", "Together these used 50 vCPU-minutes."]}}